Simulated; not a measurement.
{"formula": "Cs2KCdF5", "space_group": "Immm", "property": "orbital make-up of the electronic states", "method": {"name": "r²SCAN, with Löwdin's projections of the states", "program": "our DFT code", "known_error": "In our tests on 61 crystals, our DFT code and VASP agreed within 0.05 eV on a centre and 1 point on a share nine times in ten, but another choice of orbitals often changes a share by 10 to 60% of itself, and typically moves a centre by 0.1 eV, or by 0.3 for an early metal's d and 0.7 for a metal's p."}, "notes": ["Our DFT code projects the states on free atoms' orbitals, made orthogonal by Löwdin's method, and our own script averages over energy, so counts and shares are approximate.", "A shell's centre is the mean energy of the middle 80% of its filled states, over all its element's atoms, and its marks are the means around their 10% and 90% points. Its count includes its share of the bonds, so a formally empty shell has one too.", "What a shell has below the lowest energy that is counted, as in the 2s bands of N, O and F, is left out, so its count can be short.", "In our tests against measurement (in arXiv:1505.05245 and arXiv:2007.11150), r²SCAN put the d states of Zn and Cd 1.6 to 3.2 eV too high.", "The shares of the highest filled and the lowest empty state are means over any states that are degenerate with them. Those within 0.3 eV can differ, since a flatter band nearby can outweigh that state.", "The empty d shell of Cs isn't projected on, so the other atoms' shares take in part of that weight.", "These states are calculated without spin–orbit coupling, which would split Cs 5p.", "The remaining notes are on the crystal's structure and ground state.", "The gap of a halide in r²SCAN is typically 25 to 35% too narrow, by our tests."], "caution": "Some of these results are doubtful; see the notes after them.", "values": {"filled_shells": {"Cs 5p": {"electrons_per_atom": 5.9, "centre_eV": -5.88, "lower_mark_eV": -6.4, "upper_mark_eV": -4.6}, "K 3p": {"electrons_per_atom": 6.0, "centre_eV": -11.44, "lower_mark_eV": -11.5, "upper_mark_eV": -11.4}, "Cd 4d": {"electrons_per_atom": 9.9, "centre_eV": -4.95, "lower_mark_eV": -5.7, "upper_mark_eV": -2.6}, "F 2p": {"electrons_per_atom": 5.8, "centre_eV": -1.43, "lower_mark_eV": -3.4, "upper_mark_eV": -0.7}}, "shares_within_0.3_eV_of_the_valence_band_top_percent": {"F 2p": 80, "Cd 4d": 18, "the rest": 3}, "shares_within_0.3_eV_of_the_conduction_band_bottom_percent": {"F 2p": 4, "the rest": 96}, "shares_of_the_highest_filled_state_percent": {"F 2p": 75, "Cd 4d": 24, "the rest": 1}, "shares_of_the_lowest_empty_state_percent": {"F 2p": 3, "the rest": 97}}, "structure": {"cell": {"a": 4.363, "b": 6.397, "c": 13.954}, "sites": [["Cs", "4i", 0, 0, 0.2876], ["K", "2b", 0, 0.5, 0.5], ["Cd", "2d", 0.5, 0, 0.5], ["F", "2c", 0.5, 0.5, 0], ["F", "8l", 0, 0.2529, 0.1137]], "relaxed_in": "r²SCAN", "starting_structure": "a calculated one from the Alexandria database"}, "ground_state": {"method": "r²SCAN", "program": "our DFT code", "energy_above_hull_meV_per_atom": 81, "magnetic_order": "none"}, "notes_on_the_results": {"notes": ["Energies are from the valence-band top, and states are counted down to −12 eV, or −17 for Cs 5p, K 3p and Cd 4d. A shell may have gaps between its marks, so its centre is a mean and needn't be a level. Weight in a distant band can pull a mark far out, and the centre too.", "The highest energy at which Cs 5p holds most of the states is −5.38 eV, with no empty range between that and the next filled states. The highest energy at which K 3p holds most of the states is −11.33 eV, and the next band begins 4.70 eV above that.", "The rest of the states lies in shells that aren't named, such as most elements' outer s, or in no orbital, as between the atoms. At the conduction-band bottom it is so large that the named shells are a poor description. Most metals' empty p shells aren't projected on, so their neighbours' counts and shares take in part of that weight."]}, "run_times": {"this_property": ["Our DFT code, r²SCAN single point with density of states (9 atoms, 6×6×6 k-mesh, 13×13×13 k-mesh for the density of states): 74 s on 16 vCPUs (Intel Xeon)."]}}